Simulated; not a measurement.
{"formula": "C15H14BrCuN3O2", "space_group": "P-1", "property": "orbital make-up of the electronic states", "method": {"name": "r²SCAN+rVV10, with Löwdin's projections of the states", "program": "our DFT code", "known_error": "In our tests on 61 crystals, our DFT code and VASP agreed within 0.05 eV on a centre and 1 point on a share nine times in ten, but another choice of orbitals often changes a share by 10 to 60% of itself, and typically moves a centre by 0.1 eV, or by 0.3 for an early metal's d and 0.7 for a metal's p."}, "notes": ["Our DFT code projects the states on free atoms' orbitals, made orthogonal by Löwdin's method, and our own script averages over energy, so counts and shares are approximate.", "A shell's centre is the mean energy of the middle 80% of its filled states, over all its element's atoms, and its marks are the means around their 10% and 90% points. Its count includes its share of the bonds, so a formally empty shell has one too.", "Energies are from the valence-band top, and states are counted down to −12 eV. A shell may have gaps between its marks, so its centre is a mean and needn't be a level. Weight in a distant band can pull a mark far out, and the centre too.", "The shares of the highest filled and the lowest empty state are means over any states that are degenerate with them. Those within 0.3 eV can differ, since a flatter band nearby can outweigh that state.", "The rest of the states lies in shells that aren't named, such as most elements' outer s, or in no orbital, as between the atoms. Most metals' empty p shells aren't projected on, so their neighbours' counts and shares take in part of that weight.", "These states are calculated without spin–orbit coupling, which would split Br 4p.", "The remaining notes are on the crystal's structure and ground state.", "r²SCAN binds monovalent Cu in oxides too weakly against divalent Cu and the metal, by about 0.1 eV for each Cu atom in our test against measurement. So it makes Cu₂O unstable against CuO and Cu, though the real one is stable. r²SCAN binds monovalent Cu in halides too weakly against divalent Cu and the metal, by 0.3 to 0.5 eV for each Cu atom in our tests against measurement. So it makes the real CuCl, CuBr and CuI unstable, and halides with less Cu too stable.", "Without a U, the gap in r²SCAN+rVV10 of a compound with moments on an open d shell can be several times too narrow.", "r²SCAN+rVV10 can choose the wrong magnetic order, or give one to a crystal that really has none."], "caution": "Some of these results are doubtful; see the notes after them.", "structure": {"cell": {"a": 7.952, "b": 9.471, "c": 10.101, "alpha": 92.07, "beta": 90.9, "gamma": 94.28}, "sites": [["N", "2i", 0.128, 0.3953, 0.3139], ["N", "2i", 0.1707, 0.3891, 0.5647], ["N", "2i", 0.2721, 0.5805, 0.0375], ["H", "2i", 0.0213, 0.187, 0.3297], ["H", "2i", 0.0782, 0.851, 0.1965], ["H", "2i", 0.1218, 0.6823, 0.6478], ["H", "2i", 0.1504, 0.8617, 0.4378], ["H", "2i", 0.1552, 0.3219, 0.8881], ["H", "2i", 0.1436, 0.1185, 0.0105], ["H", "2i", 0.1629, 0.566, 0.9816], ["H", "2i", 0.2028, 0.8875, 0.9035], ["H", "2i", 0.282, 0.1952, 0.2259], ["H", "2i", 0.3144, 0.4708, 0.7245], ["H", "2i", 0.3955, 0.6923, 0.8908], ["H", "2i", 0.4701, 0.039, 0.3367], ["H", "2i", 0.4741, 0.1922, 0.7685], ["H", "2i", 0.4768, 0.3413, 0.97], ["Cu", "2i", 0.3001, 0.491, 0.4242], ["C", "2i", 0.0077, 0.7835, 0.2637], ["C", "2i", 0.0095, 0.2946, 0.3714], ["C", "2i", 0.0442, 0.2975, 0.518], ["C", "2i", 0.0477, 0.7904, 0.3978], ["C", "2i", 0.1218, 0.4236, 0.1877], ["C", "2i", 0.1233, 0.3117, 0.7834], ["C", "2i", 0.2098, 0.396, 0.6944], ["C", "2i", 0.2286, 0.0508, 0.058], ["C", "2i", 0.2616, 0.9213, -0.0018], ["C", "2i", 0.2679, 0.5304, 0.1577], ["C", "2i", 0.3041, 0.0933, 0.1797], ["C", "2i", 0.3693, 0.8334, 0.0602], ["C", "2i", 0.3998, 0.6903, -0.0012], ["C", "2i", 0.4111, 0.0057, 0.2421], ["C", "2i", 0.4435, 0.8764, 0.1826], ["O", "2i", 0.0201, 0.3725, 0.1005], ["O", "2i", 0.378, 0.5639, 0.2462], ["Br", "2i", 0.4421, 0.6841, 0.5524]], "relaxed_in": "r²SCAN+rVV10", "starting_structure": "a measured one from the Crystallography Open Database"}, "values": {"filled_shells": {"N 2p": {"electrons_per_atom": 3.6, "centre_eV": -5.17, "lower_mark_eV": -10.0, "upper_mark_eV": -1.1}, "H 1s": {"electrons_per_atom": 0.7, "centre_eV": -6.06, "lower_mark_eV": -10.1, "upper_mark_eV": -3.0}, "Cu 3d": {"electrons_per_atom": 9.3, "centre_eV": -2.27, "lower_mark_eV": -4.1, "upper_mark_eV": -0.6}, "C 2p": {"electrons_per_atom": 2.7, "centre_eV": -5.26, "lower_mark_eV": -9.7, "upper_mark_eV": -1.5}, "O 2p": {"electrons_per_atom": 4.7, "centre_eV": -3.95, "lower_mark_eV": -7.5, "upper_mark_eV": -0.9}, "Br 4p": {"electrons_per_atom": 5.6, "centre_eV": -1.66, "lower_mark_eV": -3.2, "upper_mark_eV": -0.4}}, "shares_within_0.3_eV_of_the_valence_band_top_percent": {"Cu 3d": 31, "Br 4p": 25, "N 2p": 17, "O 2p": 16, "C 2p": 4, "H 1s": 1, "the rest": 5}, "shares_within_0.3_eV_of_the_conduction_band_bottom_percent": {"Cu 3d": 55, "N 2p": 17, "O 2p": 9, "Br 4p": 7, "C 2p": 3, "H 1s": 1, "the rest": 8}, "shares_of_the_highest_filled_state_percent": {"Br 4p": 44, "Cu 3d": 39, "N 2p": 6, "C 2p": 4, "O 2p": 3, "H 1s": 1, "the rest": 3}, "shares_of_the_lowest_empty_state_percent": {"Cu 3d": 55, "N 2p": 17, "O 2p": 9, "Br 4p": 8, "C 2p": 3, "H 1s": 2, "the rest": 8}, "other_spins_edge_below_the_valence_band_top_eV": 0.08, "other_spins_edge_above_the_conduction_band_bottom_eV": 1.27, "top_and_bottom_have_opposite_spins": false}, "ground_state": {"method": "r²SCAN+rVV10", "program": "our DFT code", "energy_above_hull_meV_per_atom": 206, "magnetic_order": "ferromagnetic", "kind_of_order_is_decided_in_this_method": false}, "notes_on_the_results": {"notes": ["What a shell has below the lowest energy that is counted, as in the 2s bands of N, O and F, is left out, so its count can be short. That limit may run through a band here, so the marks and centres of N 2p and H 1s may depend on it.", "The remaining notes are on the crystal's structure and ground state.", "The magnetic order is undecided, since the lowest states are too close to rank with confidence."]}, "run_times": {"this_property": ["Our DFT code, r²SCAN+rVV10 single point with density of states (72 atoms, 36 k-points, 252-point k-mesh for the density of states, spin-polarised): 9.8 min on 16 vCPUs (Intel Xeon)."]}}